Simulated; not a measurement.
{"formula": "Pd3Ga7", "space_group": "Im-3m", "property": "Seebeck coefficient against doping and temperature", "of": {"carriers": "electrons"}, "method": {"name": "Boltzmann equation at a constant relaxation time, on HSE06's bands with spin–orbit coupling, as our own script fitted them to its levels and r²SCAN's", "program": "The DFT code and BoltzTraP2 26.3.1", "known_error": "In our tests on five undoped semimetals at 300 K, it had the wrong sign in two, and missed the measured coefficients by 8 to 79 μV/K, while it gave another, Fe₂VAl, a false gap of about 1 eV. In later tests with the DFT code on ScAs and WSi₂, whose bands overlap by over 1 eV, it had the right signs, and missed their small coefficients by up to 7 μV/K. Our only test on a doped crystal whose bands overlap by over 0.1 eV in r²SCAN was Cu₃SbSe₄, which is really a semiconductor, and there it missed measured coefficients by up to 370 μV/K."}, "notes": ["Each mass is that of one parabolic band with as many electrons and the same conductivity or Seebeck coefficient. Those are of the electrons alone, and count the undoped crystal's own among them. The Seebeck mass is null where no such band was found.", "While one sign of carrier conducts, the coefficient depends on how the relaxation time changes with energy, and not on its length. The second set of values has scattering in proportion to the density of states, which in doped crystals missed measurements by more, nearly always falling short, and sometimes had the wrong sign. Among undoped semimetals it had the measured sign in CoSi, NbP, NbAs, TaAs and ScAs, but on r²SCAN's bands not in Fe₂VAl.", "Doping only moves the Fermi level in the static crystal's bands, which is crude at 10²¹ per cm³. Phonon drag and polarons are left out, and whether the crystal can be so doped or so heated isn't calculated."], "caution": "Some of these results are doubtful; see the notes after them.", "values": {"net_doping_per_cm3": [1e+18, 1e+19, 1e+20, 1e+21], "seebeck_coefficient_microvolt_per_K": {"300 K": [2, 2, 3, 0], "600 K": [2, 2, 2, 4], "900 K": [4, 4, 4, 6]}, "seebeck_coefficient_with_scattering_by_density_of_states_microvolt_per_K": {"300 K": [-8, -8, -8, -7], "600 K": [-14, -14, -14, -10], "900 K": [-18, -18, -17, -13]}, "conductivity_over_relaxation_time_1e18_per_ohm_m_s": {"300 K": [600, 600, 600, 600], "600 K": [600, 600, 600, 590], "900 K": [600, 600, 590, 580]}, "undoped_seebeck_coefficient_microvolt_per_K": {"300 K": 2, "600 K": 2, "900 K": 4}, "undoped_seebeck_coefficient_with_scattering_by_density_of_states_microvolt_per_K": {"300 K": -8, "600 K": -14, "900 K": -18}, "undoped_conductivity_over_relaxation_time_1e18_per_ohm_m_s": {"300 K": 600, "600 K": 600, "900 K": 600}, "undoped_carriers_of_each_sign_per_cm3": {"300 K": 2.7e+21, "600 K": 2.7e+21, "900 K": 2.7e+21}, "fermi_level_above_the_conduction_band_bottom_eV": {"300 K": [0.77, 0.77, 0.78, 0.86], "600 K": [0.77, 0.77, 0.78, 0.87], "900 K": [0.78, 0.78, 0.79, 0.87]}, "conductivity_mass_in_electron_masses": {"300 K": [0.21, 0.21, 0.22, 0.23], "600 K": [0.22, 0.22, 0.22, 0.23], "900 K": [0.22, 0.22, 0.22, 0.24]}, "seebeck_mass_in_electron_masses": {"300 K": [0.31, 0.3, null, 0.52], "600 K": [0.47, 0.47, 0.47, 0.36], "900 K": [0.44, 0.44, 0.43, 0.33]}, "highest_power_factor_over_relaxation_time_1e10_W_per_m_K2_s": {"300 K": 0.17}, "doping_at_that_power_factor_per_cm3": {"300 K": 8e+20}, "seebeck_coefficient_at_that_power_factor_microvolt_per_K": {"300 K": -2}, "overlap_of_these_bands_eV": 2.14}, "structure": {"cell": {"a": 8.78}, "sites": [["Pd", "12e", 0.3437, 0, 0], ["Ga", "12d", 0.25, 0, 0.5], ["Ga", "16f", 0.1638, 0.1638, 0.1638]], "relaxed_in": "r²SCAN", "starting_structure": "a calculated one from the Materials Project"}, "ground_state": {"method": "r²SCAN", "program": "dft", "energy_above_hull_meV_per_atom": 0, "magnetic_order": "none"}, "notes_on_the_results": {"notes": ["The bands are r²SCAN's, corrected by a fit to HSE06's own levels at 34 k-points. Near the edges the fit misses a point that is left out of it by about 6 meV, on average.", "The bands have an overlap of 2.14 eV, against an overlap of 1.89 eV in r²SCAN with spin–orbit coupling. A narrow gap or an overlap can change much with the method, and these results with it.", "Within 0.3 eV of their bottom, the conduction bands have minima at a point near k = (0.67, 0.33, 0.33) (8 valleys), at a point near k = (0.83, 0.15, 0.15) (8 valleys, 0.05 eV higher), at a point near k = (0.77, 0.23, 0) (12 valleys, 0.13 eV higher), at a point near k = (0.7, 0, 0) (6 valleys, 0.23 eV higher) and further off at other points. Here k is in the reciprocal axes of the conventional cell. Valleys with a barrier of under 15 meV between them count as one.", "BoltzTraP2 interpolated the bands from 515 k-points that symmetry leaves distinct, and misses further points in and around the overlap by about 8 meV.", "If the real crystal has a gap, even HSE06 may leave it too narrow or closed, since the structure was relaxed without one, which can move the bonds that set it.", "The undoped crystal's own electrons and holes change the coefficient by 10 μV/K or more up to 10²¹ per cm³ at 300 K, up to 10²¹ at 600 K and up to 10²¹ at 900 K, and the second set's often at heavier doping and lower temperature too. Those values, of which some even have their sign reversed, hang on the overlap, and on giving electrons and holes the same relaxation time.", "The undoped values hang on the overlap, and the coefficient above all on the assumption that electrons and holes have the same relaxation time. At 300, 600 and 900 K the two sets disagree even in its sign, so the bands alone don't settle it.", "The highest power factor is sought among the dopings of 10¹⁷ to 10²¹ per cm³ that give the coefficient the carriers' own sign, and leave the Fermi level within 0.5 eV of the overlap. At 600 and 900 K there is no such doping. At 300 K its coefficient is under 100 μV/K in size, so the carriers' own conduction of heat would leave a poor thermoelectric."]}, "run_times": {"this_property": ["r²SCAN+SOC single point with band energies, 14 runs (20 atoms, 6×6×6 k-mesh): from 26 s (bands at 4 k-points) to 85 s (bands at 51 k-points) on 16 vCPUs, summing to 14 min.", "Gaussian-process model of a hybrid's correction to the bands, 3 runs: 2 s each on 4 vCPUs (Intel Xeon), summing to 6 s.", "HSE06+SOC single point with band energies, 5 runs (20 atoms, 3×3×3 k-mesh, bands at 6 k-points, light settings): 2.9 to 3.9 min each on 16 vCPUs (AMD EPYC), summing to 18 min.", "BoltzTraP2, band interpolation and Boltzmann transport (20 atoms, 22 bands, 515 irreducible k-points): 10 s on 4 vCPUs (Intel Xeon).", "BoltzTraP2, band interpolation and search for valleys (20 atoms, 22 bands, 515 irreducible k-points): 6 s on 4 vCPUs (Intel Xeon).", "Together these used 8.4 vCPU-hours."]}}